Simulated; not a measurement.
{"formula": "BeGeAsP", "space_group": "I2_12_12_1", "property": "dielectric response", "method": {"name": "r²SCAN perturbation theory, at 0 K", "program": "dft", "known_error": "In our tests against measurements, in r²SCAN, electronic permittivities of main-group and closed-shell compounds were typically 4% too high (65 crystals), and static ones under 20 were 4% off (85, mostly measured at room temperature)."}, "notes": ["In our tests on crystals that have gaps under 1.5 eV and no Pb or Bi, the electronic permittivity was up to 40% off.", "The indices and the reflectance, at normal incidence, hold well below the gap and above the vibrations, and the polarisability is by Clausius and Mossotti's relation. A single permittivity is a mean over directions, and the single index and the reflectance follow from the mean electronic permittivity. The principal indices are listed lowest first, and the birefringence is their spread.", "Tensors have x along a and y in the plane of a and b, and a Born tensor is that of the atom at its site's listed position, with a row for each direction of the field.", "The listed frequencies are harmonic, at Γ and transverse, with each degenerate set given once. Stability away from Γ wasn't calculated.", "The static permittivity is for a cell that keeps its shape, so it leaves out any part from a piezoelectric strain."], "caution": "Some of these results are doubtful; see the notes after them.", "structure": {"cell": {"a": 5.284, "b": 5.297, "c": 10.628}, "sites": [["Be", "4c", 0, 0.25, 0.1184], ["Ge", "4c", 0, 0.25, 0.6221], ["As", "4a", 0.2182, 0, 0.25], ["P", "4b", 0.25, 0.4777, 0]], "relaxed_in": "r²SCAN", "starting_structure": "a calculated one from the Open Quantum Materials Database"}, "values": {"static_permittivity": 11.5, "electronic_permittivity": 10.3, "ionic_permittivity": 1.12, "refractive_index": 3.22, "principal_refractive_indices": [3.203, 3.221, 3.225], "birefringence": 0.022, "reflectance_below_the_gap": 0.276, "electronic_polarisability_Å3_per_formula_unit": 13.4, "static_permittivity_tensor": [[11.5, 0, 0], [0, 11.3, 0], [0, 0, 11.6]], "electronic_permittivity_tensor": [[10.4, 0, 0], [0, 10.4, 0], [0, 0, 10.3]], "born_charges_e": [{"site": "Be", "mean": 0.99, "tensor": [[0.97, -0.27, 0], [0.28, 0.97, 0], [0, 0, 1.03]]}, {"site": "Ge", "mean": 1.85, "tensor": [[1.8, 0.44, 0], [-0.31, 1.81, 0], [0, 0, 1.95]]}, {"site": "As", "mean": -1.27, "tensor": [[-1.08, 0, 0], [0, -1.32, 0.17], [0, 0.47, -1.41]]}, {"site": "P", "mean": -1.58, "tensor": [[-1.7, 0, 0.24], [0, -1.47, 0], [0.34, 0, -1.57]]}], "infrared_active_frequencies_cm-1": [124, 127, 157, 164, 220, 248, 279, 285, 297, 331, 365, 370, 498, 501, 545, 555, 569], "permittivity_that_each_adds": [0.0, 0.0, 0.05, 0.18, 0.1, 0.06, 0.05, 0.06, 0.0, 0.07, 0.06, 0.05, 0.05, 0.01, 0.14, 0.1, 0.15], "other_optical_frequencies_cm-1": [161, 244, 348, 563], "highest_polar_longitudinal_frequency_cm-1": 581}, "ground_state": {"method": "r²SCAN", "program": "dft", "energy_above_hull_meV_per_atom": 8, "magnetic_order": "none"}, "notes_on_the_results": {"notes": ["The k-mesh may be coarse for the vibrations. It wasn't refined further, since a small error in their forces would change the static permittivity by under 4%.", "The least direct gap is only 1.39 eV in r²SCAN, whose gaps are usually too narrow, so the electronic permittivity and the figures that follow from it may be too large. In our tests r²SCAN's ε∞ was 7% above measurement in GaAs, but 29% in Cu₂O, whose band edge has d states.", "Of the 1.12 that the ions add to the mean permittivity, 0.18 comes from the vibration at 164 cm⁻¹ (kinetic energy 66% As and 22% Ge), 0.15 from that at 569 cm⁻¹ (81% Be and 15% P) and 0.14 from that at 545 cm⁻¹ (86% Be). The polar vibrations' mean frequency, weighted by what each adds and taken over inverse squares, is 275 cm⁻¹. That leaves out those under 164 cm⁻¹, which together add only 0.05.", "The lowest optical vibration's kinetic energy is 56% Ge, 25% As and 17% P, and the highest one's 81% Be and 15% P.", "The remaining notes are on the crystal's structure and ground state.", "At its size, the gap in r²SCAN is typically 20 to 40% too narrow, by our tests, and can be under half the real one."]}, "run_times": {"this_property": ["r²SCAN DFPT Γ-point phonons, permittivity and Born charges with their ground state (8 atoms, 144 k-points, 9×9×9 k-mesh for the density and further k-points of its own for the field's response): 45 s on 16 vCPUs (AMD EPYC)."]}}